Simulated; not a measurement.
{"formula": "AgMgVCl6", "space_group": "P-31c", "property": "orbital make-up of the electronic states", "method": {"name": "r²SCAN+U (U = 1 eV on V), with Löwdin's projections of the states", "program": "our DFT code", "known_error": "In our tests on eleven compounds of Cr to Ni, VASP's U, which acts on other orbitals than our DFT code's, gave the d states 1 to 9 points more of the valence edge, in one made the lowest empty state another band's, and moved the d states' centre up by up to 0.4 eV and the anion's p down by up to 0.6 in the five where those were compared, while another choice of orbitals often changes a share by 10 to 60% of itself."}, "notes": ["Our DFT code projects the states on free atoms' orbitals, made orthogonal by Löwdin's method, and our own script averages over energy, so counts and shares are approximate.", "A shell's centre is the mean energy of the middle 80% of its filled states, over all its element's atoms, and its marks are the means around their 10% and 90% points. Its count includes its share of the bonds, so a formally empty shell has one too.", "Energies are from the valence-band top, and states are counted down to −12 eV, or −17 for V 3d and Cl 3p. A shell may have gaps between its marks, so its centre is a mean and needn't be a level. Weight in a distant band can pull a mark far out, and the centre too.", "The U lowers the filled states of the shell that it acts on and raises the empty ones, so these figures depend on its size.", "The shares of the highest filled and the lowest empty state are means over any states that are degenerate with them. Those within 0.3 eV can differ, since a flatter band nearby can outweigh that state.", "The rest of the states lies in shells that aren't named, such as most elements' outer s, or in no orbital, as between the atoms. Most metals' empty p shells aren't projected on, so their neighbours' counts and shares take in part of that weight.", "The remaining notes are on the crystal's structure and ground state.", "In our tests on five chlorides and bromides, the gap in r²SCAN with a U was up to 1.5 eV too narrow.", "r²SCAN+U can choose the wrong magnetic order, or give one to a crystal that really has none."], "caution": "The crystal's structure or ground state is in some doubt; see the notes after the results.", "values": {"filled_shells": {"Ag 4d": {"electrons_per_atom": 9.9, "centre_eV": -1.57, "lower_mark_eV": -3.2, "upper_mark_eV": -0.4}, "V 3d": {"electrons_per_atom": 3.4, "centre_eV": -2.06, "lower_mark_eV": -5.2, "upper_mark_eV": -0.2}, "Cl 3p": {"electrons_per_atom": 5.6, "centre_eV": -2.74, "lower_mark_eV": -4.3, "upper_mark_eV": -1.1}}, "shares_within_0.3_eV_of_the_valence_band_top_percent": {"Cl 3p": 39, "Ag 4d": 32, "V 3d": 27, "the rest": 2}, "shares_within_0.3_eV_of_the_conduction_band_bottom_percent": {"V 3d": 86, "Cl 3p": 12, "the rest": 2}, "shares_of_the_highest_filled_state_percent": {"Cl 3p": 41, "V 3d": 29, "Ag 4d": 29, "the rest": 1}, "shares_of_the_lowest_empty_state_percent": {"V 3d": 88, "Cl 3p": 10, "the rest": 2}}, "structure": {"cell": {"a": 6.298, "c": 11.859}, "sites": [["Ag", "2b", 0, 0, 0], ["Mg", "2c", "1/3", "2/3", 0.25], ["V", "2d", "2/3", "1/3", 0.25], ["Cl", "12i", 0.0119, 0.3621, 0.6349]], "relaxed_in": "r²SCAN+U (U = 1 eV on V)", "starting_structure": "a calculated one from the Alexandria database"}, "ground_state": {"method": "r²SCAN+U", "program": "our DFT code", "energy_above_hull_meV_per_atom": 8, "magnetic_order": "antiferromagnetic", "kind_of_order_is_decided_in_this_method": false}, "notes_on_the_results": {"notes": ["The remaining notes are on the crystal's structure and ground state.", "The magnetic order is undecided, since the lowest states are too close to rank with confidence.", "The gap depends on the order: in r²SCAN+U and on the same k-points, another state, with a net moment of 2.0 μB per formula unit, has a gap that is 0.18 eV narrower.", "The electrons with a U may settle in several states, and this is the lowest that a search found in this cell."]}, "run_times": {"this_property": ["Our DFT code, r²SCAN+U single point with density of states (36 atoms, 36 k-points, 225-point k-mesh for the density of states, spin-polarised): 4.2 min on 16 vCPUs (Intel Xeon)."]}}